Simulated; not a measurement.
{"formula": "La3Ga3Al8", "space_group": "Immm", "property": "orbital make-up of the electronic states", "method": {"name": "r²SCAN, with Löwdin's projections of the states", "program": "our DFT code", "known_error": "In our tests on 61 crystals, our DFT code and VASP agreed within 0.05 eV on a centre and 1 point on a share nine times in ten, but another choice of orbitals often changes a share by 10 to 60% of itself, and typically moves a centre by 0.1 eV, or by 0.3 for an early metal's d and 0.7 for a metal's p."}, "notes": ["Our DFT code projects the states on free atoms' orbitals, made orthogonal by Löwdin's method, and our own script averages over energy, so counts and shares are approximate.", "A shell's centre is the mean energy of the middle 80% of its filled states, over all its element's atoms, and its marks are the means around their 10% and 90% points. Its count includes its share of the bonds, so a formally empty shell has one too.", "Energies are from the Fermi level, and states are counted down to −12 eV, or −17 for La 5d, Ga 4s, Ga 4p and Al 3p. A shell may have gaps between its marks, so its centre is a mean and needn't be a level. Weight in a distant band can pull a mark far out, and the centre too.", "Densities of states are of both spins, and are converged to about 5%, except beside narrow peaks and in dips. Those at the Fermi level are averaged over about 0.1 eV, so beside a steep edge they take in its tail.", "The rest of the states lies in shells that aren't named, such as most elements' outer s, or in no orbital, as between the atoms. Most metals' empty p shells aren't projected on, so their neighbours' counts and shares take in part of that weight.", "The d shell of La is wide enough to take in part of the neighbours' states, so its weight in the filled states and at the Fermi level can be too high.", "The f shell of La is empty in the free atom, so its count is mixed in from other states, and its weight in the filled states and at the Fermi level depends much on the projection."], "values": {"filled_shells": {"La 5d": {"electrons_per_atom": 2.4, "centre_eV": -2.45, "lower_mark_eV": -6.5, "upper_mark_eV": -0.6}, "La 4f": {"electrons_per_atom": 0.2, "centre_eV": -1.55, "lower_mark_eV": -4.5, "upper_mark_eV": -0.2}, "Ga 4s": {"electrons_per_atom": 1.1, "centre_eV": -6.18, "lower_mark_eV": -9.2, "upper_mark_eV": -1.5}, "Ga 4p": {"electrons_per_atom": 2.0, "centre_eV": -3.34, "lower_mark_eV": -7.4, "upper_mark_eV": -1.0}, "Al 3p": {"electrons_per_atom": 2.0, "centre_eV": -3.28, "lower_mark_eV": -7.4, "upper_mark_eV": -1.0}}, "states_at_the_fermi_level_per_eV_per_atom": 0.29, "mean_states_per_eV_per_atom_in_ranges_from_the_fermi_level": {"−1.5 to 0 eV": 0.37, "−0.3 to 0 eV": 0.29, "0 to 0.3 eV": 0.33, "0 to 1.5 eV": 0.58}, "shares_at_the_fermi_level_percent": {"Al 3p": 34, "La 5d": 25, "Ga 4p": 13, "La 4f": 8, "Ga 4s": 6, "the rest": 13}, "states_at_the_fermi_level_per_eV_per_atom_of_its_element": {"La 5d": 0.33, "La 4f": 0.11, "Ga 4s": 0.088, "Ga 4p": 0.18, "Al 3p": 0.17}}, "structure": {"cell": {"a": 4.472, "b": 10.188, "c": 12.922}, "sites": [["La", "2a", 0, 0, 0], ["La", "4i", 0, 0, 0.3216], ["Ga", "2d", 0.5, 0, 0.5], ["Ga", "4h", 0, 0.2222, 0.5], ["Al", "8l", 0, 0.2699, 0.14], ["Al", "8l", 0, 0.3695, 0.3346]], "relaxed_in": "r²SCAN", "starting_structure": "a calculated one from the Alexandria database"}, "ground_state": {"method": "r²SCAN", "program": "our DFT code", "energy_above_hull_meV_per_atom": 64, "magnetic_order": "none"}, "notes_on_the_results": {"notes": ["Within 1.5 eV of the Fermi level the density of states, per eV and atom and averaged over about 0.1 eV, is highest (0.79) at the upper end of that range. Within 1.5 eV of the Fermi level it is lowest (0.26) at −0.40 eV."]}, "run_times": {"this_property": ["Our DFT code, r²SCAN single point with density of states (14 atoms, 9×9×9 k-mesh, 16×16×16 k-mesh for the density of states): 87 s on 16 vCPUs (AMD EPYC)."]}}